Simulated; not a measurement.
{"formula": "Rb2LiPaTe4", "space_group": "P2/m", "property": "spin–orbit splittings at the band edges", "method": {"name": "r²SCAN with spin–orbit coupling", "program": "dft", "known_error": "In our tests on 11 semiconductors with no atom heavier than tellurium, r²SCAN's split-off energies were typically 5% under the measured ones (in Carrier and Wei, arXiv:cond-mat/0403409), while its gaps are usually too narrow, and its spin splittings have had only one test against measurement (Sakano et al., arXiv:1205.3005)."}, "notes": ["The bands, and so the gap, were made self-consistent with spin–orbit coupling, with no atom moved.", "The crystal has an inversion, which with time reversal keeps every level twofold, so no band's spins are split.", "Coordinates of k are in the reciprocal axes of the conventional cell.", "The remaining notes are on the crystal's structure and ground state.", "Few compounds of Pa have been made, so a missing competing phase is likelier than usual.", "Without spin–orbit coupling, a narrow gap in r²SCAN+rVV10 of a compound of Sb, Te, Hg or Tl can be too wide as well as too narrow.", "With spin–orbit coupling a gap in r²SCAN+rVV10 is usually too narrow, so it needn't be nearer the real one than the gap without."], "caution": "Some of these results are doubtful; see the notes after them.", "structure": {"cell": {"a": 7.607, "b": 4.568, "c": 8.72, "beta": 107.26}, "sites": [["Rb", "1a", 0, 0, 0], ["Rb", "1e", 0.5, 0.5, 0], ["Li", "1f", 0, 0.5, 0.5], ["Pa", "1g", 0.5, 0, 0.5], ["Te", "2m", 0.2459, 0, 0.6949], ["Te", "2n", 0.2715, 0.5, 0.3039]], "relaxed_in": "r²SCAN+rVV10", "starting_structure": "a calculated one from the Alexandria database"}, "values": {"r²SCAN_gap_without_the_coupling_eV": 0.96, "r²SCAN_gap_with_the_coupling_eV": 0.71, "valence_top_at": "near k = (0.23, 0.06, −0.35)", "conduction_bottom_at": "zone-boundary point k = (0.5, 0.5, 0)", "valence_spin_splitting_meV": 0, "valence_spin_splitting_coefficient_α_eV_Å": 0, "conduction_spin_splitting_meV": 0, "conduction_spin_splitting_coefficient_α_eV_Å": 0}, "ground_state": {"method": "r²SCAN+rVV10", "program": "dft", "energy_above_hull_meV_per_atom": 40, "magnetic_order": "none"}, "notes_on_the_results": {"notes": ["In so narrow a gap the coupling may have inverted the bands, which this calculation doesn't check.", "Without the coupling, neither edge is a threefold level that lies clear of the other bands, so no split-off energy is given."]}, "run_times": {"this_property": ["r²SCAN single point, 2 runs (8 atoms): 13 s (36 k-points) and 21 s (140 k-points) on 4 vCPUs (Intel Xeon).", "r²SCAN single point with band energies (8 atoms, 80 k-points, bands at 120 k-points): 10 s on 16 vCPUs (Intel Xeon).", "r²SCAN single point with band energies, 2 runs (8 atoms, 80 k-points): 19 s (bands at 15 k-points) and 29 s (bands at 26 k-points) on 4 vCPUs (Intel Xeon).", "r²SCAN+SOC single point with band energies (8 atoms, 50 k-points, with a search for the band edges over many further k-points): 23 s on 16 vCPUs (Intel Xeon).", "Together these used 14 vCPU-minutes."]}}